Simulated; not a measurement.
{"formula": "SrAg2SiSe3S", "space_group": "P1", "property": "large polarons", "method": {"name": "r²SCAN+rVV10, by Fröhlich's model and Feynman's solution of it, from the band masses, the Born charges and the vibrations at Γ, with the response to a field in r²SCAN", "program": "dft", "known_error": "In our tests on six simple semiconductors and halides, the electrons' coupling lay within 20% of the value that follows from measurements in five (listed by Devreese, arXiv:cond-mat/0004497) and was half of it in CuCl (whose measured phonon we took from memory), and holes, edges of d or f bands and compounds of Pb, Bi or Po weren't tested."}, "notes": ["Spin–orbit coupling is left out. Where an edge is made of the levels of Se, other than s levels, it can change that carrier's mass severalfold, and the other values change with the mass.", "Masses are in electron masses, at the polar phonons' energy from each band edge, and α is the Fröhlich coupling. The model leaves out short-range forces, which can trap a carrier whatever its α.", "Here k is in the reciprocal vectors of the cell that is given.", "The remaining notes are on the crystal's structure and ground state.", "r²SCAN+rVV10 puts Cu's and Ag's filled d levels too high, so such a compound's gap is typically 0.6 to 1.1 eV too narrow, and can close."], "caution": "Some of these results are doubtful; see the notes after them.", "values": {"electron_frohlich_coupling": 0.998, "electron_polaron_binding_meV": 20, "electron_polaron_mass_m_e": 0.28, "hole_frohlich_coupling": 1.25, "hole_polaron_binding_meV": 25, "hole_polaron_mass_m_e": 0.45, "mean_longitudinal_polar_phonon_meV": 19}, "structure": {"cell": {"a": 6.233, "b": 6.305, "c": 6.322, "alpha": 104, "beta": 111.96, "gamma": 112.37}, "sites": [["Ag", "1a", 0, 0, 0], ["Ag", "1a", -0.0006, 0.4004, 0.3718], ["Sr", "1a", 0.4974, 0.1866, 0.6751], ["Si", "1a", 0.511, 0.6871, 0.1769], ["Se", "1a", 0.1223, 0.3383, 0.8258], ["Se", "1a", 0.4977, 0.0355, 0.1466], ["Se", "1a", 0.5112, 0.6632, 0.5309], ["S", "1a", 0.8655, 0.7065, 0.1944]], "relaxed_in": "r²SCAN+rVV10", "starting_structure": "a calculated one from the Open Quantum Materials Database"}, "ground_state": {"method": "r²SCAN+rVV10", "program": "dft", "energy_above_hull_meV_per_atom": 17, "magnetic_order": "none"}, "notes_on_the_results": {"notes": ["ε∞ is 6.57 and ε₀ is 12.7, and 1/ε∞ − 1/ε₀, as a mean over directions, is 0.0733. The longitudinal polar modes that screen most lie between 11 and 53 meV. One mean stands for them only roughly.", "Electrons, at Γ: the conductivity mass is 0.23, and α uses ⟨√m⟩² = 0.24. Summed over the polar modes, α is 1.00, and with a mean phonon of 19 meV the length √(ħ/2mω) is 28.6 Å. The polaron is bound by 19.7 meV, and its mass is 0.28.", "Holes, at the zone-boundary point k = (−0.5, 0.5, 0.5): the conductivity mass is 0.36, and α uses ⟨√m⟩² = 0.37. Summed over the polar modes, α is 1.25, and with a mean phonon of 20 meV the length √(ħ/2mω) is 22.9 Å. The polaron is bound by 24.7 meV, and its mass is 0.45.", "With so narrow a calculated gap, ε∞ and a light band's mass can be far off, and the polarons' values with them."]}, "run_times": {"this_property": ["r²SCAN+rVV10 finite-difference Γ-point phonons with their ground state (8 atoms, 5×5×5 k-mesh): 3.3 min on 16 vCPUs (AMD EPYC).", "r²SCAN DFPT permittivity and Born charges with their ground state (8 atoms, 5×5×5 k-mesh, further k-points of its own for the field's response): 65 s on 16 vCPUs (AMD EPYC).", "r²SCAN+rVV10 single point with band energies, 2 runs (8 atoms, 5×5×5 k-mesh, bands at 189 k-points): 14 to 15 s each on 16 vCPUs (AMD EPYC).", "Together these used 78 vCPU-minutes."]}}